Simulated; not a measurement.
{"formula": "Hf2Ru5GeB2", "space_group": "P4/mbm", "property": "band gap", "method": {"name": "HSE06, without phonons or spin–orbit coupling", "program": "dft", "known_error": "In our tests HSE06 closed several narrow gaps, of up to 0.3 eV, and an optical one of 0.75 eV. A zero can also be false where the real crystal has a lower symmetry."}, "structure": {"cell": {"a": 9.294, "c": 3.044}, "sites": [["Hf", "4g", 0.1751, 0.6751, 0], ["Ru", "2c", 0, 0.5, 0.5], ["Ru", "8j", 0.0698, 0.2138, 0.5], ["Ge", "2a", 0, 0, 0], ["B", "4g", 0.3762, 0.8762, 0]], "relaxed_in": "r²SCAN", "starting_structure": "a calculated one from the Alexandria database"}, "values": {"band_gap_eV": 0.0}, "ground_state": {"method": "r²SCAN", "program": "dft", "energy_above_hull_meV_per_atom": 0, "band_gap_eV": 0.0, "band_gap_with_spin_orbit_eV": 0.0, "magnetic_order": "none"}, "run_times": {"this_property": ["HSE06 single point with band energies (20 atoms, 81 k-points, bands at 10 k-points): 53 s on 16 vCPUs (AMD EPYC)."]}}